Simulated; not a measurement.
{"formula": "ThZrN2Te", "space_group": "P2_1/m", "property": "orbital make-up of the electronic states", "method": {"name": "r²SCAN, with Löwdin's projections of the states", "program": "our DFT code", "known_error": "In our tests on 61 crystals, our DFT code and VASP agreed within 0.05 eV on a centre and 1 point on a share nine times in ten, but another choice of orbitals often changes a share by 10 to 60% of itself, and typically moves a centre by 0.1 eV, or by 0.3 for an early metal's d and 0.7 for a metal's p."}, "notes": ["Our DFT code projects the states on free atoms' orbitals, made orthogonal by Löwdin's method, and our own script averages over energy, so counts and shares are approximate.", "A shell's centre is the mean energy of the middle 80% of its filled states, over all its element's atoms, and its marks are the means around their 10% and 90% points. Its count includes its share of the bonds, so a formally empty shell has one too.", "What a shell has below the lowest energy that is counted, as in the 2s bands of N, O and F, is left out, so its count can be short.", "Energies are from the valence-band top, and states are counted down to −12 eV, or −17 for Te 5s. A shell may have gaps between its marks, so its centre is a mean and needn't be a level. Weight in a distant band can pull a mark far out, and the centre too.", "The shares of the highest filled and the lowest empty state are means over any states that are degenerate with them. Those within 0.3 eV can differ, since a flatter band nearby can outweigh that state.", "In reality the 5f states of Th are much changed by spin–orbit coupling and by correlation, which are left out, so their figures are only a rough guide.", "The rest of the states lies in shells that aren't named, such as most elements' outer s, or in no orbital, as between the atoms. Most metals' empty p shells aren't projected on, so their neighbours' counts and shares take in part of that weight.", "The d shell of Th is wide enough to take in part of the neighbours' states, so its weight in the filled states can be too high.", "The f shell of Th is empty in the free atom, so its count is mixed in from other states, and its weight in the filled states depends much on the projection.", "r²SCAN puts the empty f levels of Th too low, so their share of the lowest empty states can be too high.", "These states are calculated without spin–orbit coupling, which would split Te 5p, Th 5f and Th 6d.", "The remaining notes are on the crystal's structure and ground state.", "The gap in r²SCAN is typically 20 to 30% too narrow, by our tests."], "structure": {"cell": {"a": 7.006, "b": 4.138, "c": 7.777, "beta": 110.31}, "sites": [["Th", "2e", 0.176, 0.25, 0.4299], ["Zr", "2e", 0.1317, 0.25, 0.9205], ["N", "2e", 0.9855, 0.25, 0.6298], ["N", "2e", 0.9818, 0.25, 0.1095], ["Te", "2e", 0.5329, 0.25, 0.2356]], "relaxed_in": "r²SCAN", "starting_structure": "a calculated one from the Alexandria database"}, "values": {"filled_shells": {"Th 6d": {"electrons_per_atom": 1.8, "centre_eV": -3.41, "lower_mark_eV": -5.9, "upper_mark_eV": -1.7}, "Th 5f": {"electrons_per_atom": 0.6, "centre_eV": -2.27, "lower_mark_eV": -4.0, "upper_mark_eV": -1.0}, "Zr 4d": {"electrons_per_atom": 2.1, "centre_eV": -3.48, "lower_mark_eV": -4.6, "upper_mark_eV": -1.9}, "N 2p": {"electrons_per_atom": 3.9, "centre_eV": -3.09, "lower_mark_eV": -4.5, "upper_mark_eV": -1.4}, "Te 5s": {"electrons_per_atom": 1.7, "centre_eV": -10.6, "lower_mark_eV": -10.9, "upper_mark_eV": -9.8}, "Te 5p": {"electrons_per_atom": 4.6, "centre_eV": -2.12, "lower_mark_eV": -3.8, "upper_mark_eV": -0.9}}, "shares_within_0.3_eV_of_the_valence_band_top_percent": {"Te 5p": 75, "N 2p": 12, "Th 5f": 6, "Th 6d": 3, "Zr 4d": 1, "the rest": 3}, "shares_within_0.3_eV_of_the_conduction_band_bottom_percent": {"Th 6d": 33, "Zr 4d": 30, "Th 5f": 14, "N 2p": 7, "Te 5p": 1, "the rest": 14}, "shares_of_the_highest_filled_state_percent": {"Te 5p": 79, "N 2p": 12, "Th 5f": 6, "Th 6d": 1, "the rest": 3}, "shares_of_the_lowest_empty_state_percent": {"Th 6d": 43, "Zr 4d": 20, "Th 5f": 11, "N 2p": 8, "the rest": 17}}, "ground_state": {"method": "r²SCAN", "program": "our DFT code", "energy_above_hull_meV_per_atom": 14, "magnetic_order": "none"}, "run_times": {"this_property": ["Our DFT code, r²SCAN single point with density of states (10 atoms, 96 k-points, 1,008-point k-mesh for the density of states): 36 s on 16 vCPUs (Intel Xeon)."]}}